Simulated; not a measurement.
{"formula": "LiNpSe2", "space_group": "R-3m", "property": "effective masses", "method": {"name": "r²SCAN without spin–orbit coupling or phonons, as the bare bands' conductivity masses, averaged over each edge's carriers at 300 K", "program": "The DFT code and BoltzTraP2 26.3.1", "known_error": "We have no test on magnets or on f bands, whose masses depend strongly on the functional."}, "notes": ["A carrier's mass is the harmonic mean over directions.", "The distance to the next band is the least at one k-point, among the states within 0.1 eV of the edge.", "The masses are averaged over magnetic domains.", "A density-of-states mass is that of one band with both spins which would hold as many carriers.", "The moments are held in their order, which a real crystal may have lost at 300 K. Another order, even of nearly the same energy, can halve or double a heavy mass.", "In reality an actinide's 5f bands are much changed by spin–orbit coupling and by correlation, which are left out, so the figures for any edge that is made of them are only a rough guide.", "Coordinates of k are in the reciprocal axes of the conventional cell.", "The remaining notes are on the crystal's structure and ground state.", "A partly filled 5f shell has several states in r²SCAN, and a calculation can end in one that is up to 0.1 eV per atom above the lowest, with another gap and another ranking of the magnetic orders.", "The ground state's moments on neptunium are the spins alone, without the orbital moments that spin–orbit coupling brings. The real moments on neptunium, and their order, may be quite different, or they may vanish.", "r²SCAN puts the filled 5f levels of neptunium too high and the empty ones too low, so the real gap may be much wider than r²SCAN's.", "The ground state's two gaps alone don't show whether spin–orbit coupling has inverted the bands.", "With spin–orbit coupling a gap in r²SCAN is usually too narrow, unless the bands are inverted, so it needn't be nearer the real one than the gap without.", "r²SCAN can choose the wrong magnetic order, or give one to a crystal that really has none."], "caution": "Some of these results are doubtful; see the notes after them.", "values": {"electron_mass_mₑ": 0.34, "electron_masses_by_direction_mₑ": {"in the ab plane": 0.29, "along c": 0.53}, "electron_density_of_states_mass_mₑ": 0.61, "effective_density_of_conduction_states_at_300_K_per_cm3": 1.2e+19, "conduction_bottom_at": "zone-boundary point k = (0, 0.5, 1)", "distance_to_the_next_conduction_band_of_its_spin_eV": 0.65, "distance_to_the_conduction_bottom_of_the_other_spin_eV": 0.61, "hole_mass_mₑ": 0.94, "hole_masses_by_direction_mₑ": {"in the ab plane": 0.77, "along c": 1.7}, "hole_density_of_states_mass_mₑ": 1.1, "effective_density_of_valence_states_at_300_K_per_cm3": 2.7e+19, "valence_top_at": "Γ", "distance_to_the_next_valence_band_of_its_spin_eV": 0.18, "distance_to_the_valence_top_of_the_other_spin_eV": 1.69}, "structure": {"cell": {"a": 4.186, "c": 19.561}, "sites": [["Li", "3a", 0, 0, 0], ["Np", "3b", 0, 0, 0.5], ["Se", "6c", 0, 0, 0.2524]], "relaxed_in": "r²SCAN", "starting_structure": "a calculated one from the Alexandria database"}, "ground_state": {"method": "r²SCAN", "program": "dft", "energy_above_hull_meV_per_atom": 12, "magnetic_order": "ferromagnetic", "kind_of_order_is_decided_in_this_method": false}, "notes_on_the_results": {"notes": ["Spin–orbit coupling, which is left out, takes much of r²SCAN's gap, so the real masses may be far from these, and even several times lighter.", "The gap of these bands, 0.46 eV, is well under HSE06's, 1.08, so a light band's mass is probably too light.", "The remaining notes are on the crystal's structure and ground state.", "The magnetic order is undecided, since the lowest states are too close to rank with confidence."]}, "run_times": {"this_property": ["r²SCAN single point with band energies (4 atoms, 405 k-points, bands at 141 k-points, spin-polarised): 2.9 min on 4 vCPUs (Intel Xeon).", "r²SCAN single point with band energies, 4 runs (4 atoms, 405 k-points, spin-polarised): from 18 s (bands at 320 k-points) to 66 s (bands at 304 k-points) on 16 vCPUs, summing to 2.7 min.", "BoltzTraP2, band interpolation and Boltzmann transport (4 atoms, 3 bands, 675 irreducible k-points): 10 s on 4 vCPUs (AMD EPYC).", "Together these used 55 vCPU-minutes."]}}